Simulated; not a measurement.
{"subject": "InP with Se on 1.56% of the P sites (3.1×10²⁰ cm⁻³)", "series": ["Dopants on 1.56% of the P sites of InP (3.1×10²⁰ cm⁻³)", "Se on P in InP"], "host": {"name": "InP", "space_group": "F-43m", "conventional_vectors_ang": {"a": [5.886, 0.0, 0.0], "b": [0.0, 5.886, 0.0], "c": [0.0, 0.0, 5.886]}, "about": "Its lattice was relaxed beforehand in our DFT code, with r²SCAN+rVV10.", "conduction_edge_at": "Γ", "valence_edge_at": "Γ"}, "cell": {"about": "One neutral dopant in a periodic cell with the undoped lattice, so the dopants form an ordered array, all of them substitutional, with no pairs, clusters or compensating defects. It doesn't show whether so much can be dissolved, or how much of it would be active in a real sample. In particular, one neutral dopant can't form a negative DX centre by taking another's electron.", "formula": "In64P63Se", "nearest_dopants_apart_ang": 16.6, "vectors_ang": [[0.0, 11.771, 11.771], [11.771, 0.0, 11.771], [11.771, 11.771, 0.0]]}, "structure": {"method": "r²SCAN in VASP 6.6.1 (our patched build), on a k-mesh of 3×3×3, through Γ, with our own optimiser. PBEsol first relaxed 6 starts with no symmetry in a cell of 64 atoms: the dopant on its site, with its neighbours moved out or in, with a bond broken in either of two ways, and shaken. r²SCAN then relaxed the lowest few there, each with the symmetry that it nearly had, and the best once more with no symmetry and a bond stretched. The lowest, and up to three others that might be lower at this concentration, were then relaxed in this cell. A form with less symmetry is taken only if it's lower by about 0.03 eV. In r²SCAN, a dopant whose valence differs from the replaced atom's began with a moment, and unless one is given lost it, or was lower without it. A hybrid's own relaxation, which wasn't run, might trap a carrier that this leaves free.", "site": "P site, beside 4 In", "point_group": "-43m", "keeps_the_site's_symmetry": true, "dopant's_move_ang": 0.0, "bonds_ang": ["In 2.713", "In 2.713", "In 2.713", "In 2.713"], "the_replaced_atom's_bonds_ang": ["In 2.549", "In 2.549", "In 2.549", "In 2.549"], "atoms_near_the_dopant_ang": ["Se 0.000 0.000 0.000", "In -1.567 1.567 1.567", "In 1.567 -1.567 1.567", "In -1.567 -1.567 -1.566", "In 1.567 1.567 -1.566", "P 2.958 2.958 0.016", "P -2.957 -2.957 0.016", "P 2.958 0.016 2.958", "P -0.016 -2.957 2.958", "P -2.957 0.016 -2.957", "P -0.016 2.958 -2.957", "P 0.016 2.958 2.958", "P -2.957 -0.016 2.958", "P -2.958 2.958 -0.016", "P 0.016 -2.957 -2.957", "P 2.958 -0.016 -2.957", "P 2.958 -2.958 -0.016"]}, "lattice_strain": {"no_result": "It's left out, as this cell's k-mesh is too coarse. "}, "bands": {"method": "Each method is a self-consistent run in VASP 6.6.1 (our patched build) on the structure above, with a Gaussian smearing of 0.08 eV and no spin–orbit coupling. Our own script unfolds its orbitals by projecting them on the host's Bloch states. A doped cell's band edge is where most of the weight of the host's edge state has gone, so the dopant's own states may lie in the gap beyond it. Where the dopant splits degenerate states, an edge or valley is the mean of those that fold onto one k-point of the cell. Changes are from the same cell with no dopant, and an edge's own shift is against the mean potential at the cores of the host's atoms beyond the dopant's neighbours. A share on an atom is that of the weight within all the atoms' spheres. Carriers count as free where over half of their orbital (or 35%, if that gives a whole number of them) lies on the host's few states nearest the edge, or nearly all on its nearest dozen, and the edge itself holds some. Two filled orbitals that share one such state evenly count as one. The plane waves reach 330 eV, with the PAW files In_d_GW, P_GW and Se_GW. The undoped host's Fermi surface for that many carriers comes from fine k-meshes of its primitive cell, in the same method, at 0 K, and gives the rigid bands' values. The unfolded band's shift and slope at 4 pairs of k-points then give the values with the dopant, and those with the same carriers in a uniform background in its place. Those points lie away from the array's Bragg planes, on HSE06's surface for the nearest of 0.5, 1, 2 or 3 carriers in the cell. An ordered array also slows an orbital just by mixing in the host's states that it folds nearby, as a random alloy wouldn't. So the slope is divided by that which the same mixture of up to 14 of the nearest would have in the rigid bands. The Fermi level and the edges keep the array's repulsion between those states, except among nearly level ones, whose mean is taken. The optical mass is ne²/ε₀ωp², with ωp unscreened, so a measured plasma edge lies lower by about √ε∞. It has no enhancement by phonons. None of these functionals has the carriers' dynamical screening, which narrows a real doped crystal's gap, and only the hybrid has part of their exchange. The absorption edge is the lowest vertical transition that the carriers don't block, whether or not it's allowed, with no excitons or band tails. The band that holds no carriers is taken to shift as its edge does. The array folds host states near the conduction edge onto each other, and the dopant's self-consistent potential mixes them. The scattering potential is the root-mean-square matrix element between those that first become nearly level, about 0.88 eV from the edge and 0.93 Å⁻¹ apart, times the cell's volume. Where a second band is nearly level at the same wavevector, the mean includes the element with it too, which may be zero by symmetry. In the Born approximation the rate of scattering between them goes as its square. It isn't a mobility, and says nothing of scattering between other states. It's left out where the dopant mixes them strongly with further levels.", "known_error": "The masses missed our check against measured plasma energies: for 10 pairs of host and dopant, HSE06's median error was 32%, and the meta-GGAs' 19 to 34%. In HSE06, Mo in In₂O₃ got no mass, and counts as a miss. P in Ge was within 1%, Sn in In₂O₃ about 10% too light, C in GaAs 45% too heavy, and Nb in SrTiO₃ 65% too light. Two labs' masses for Al in ZnO themselves differ by a factor of 1.8. The rise of the absorption edge, or of the Fermi level over the valence edge, missed our check: for 10 donors in oxides and GaN, HSE06's was always above the measured one, by a median of 0.24 eV, or 82%, and the meta-GGAs' by 0.23 to 0.29 eV. It had the right order in 39 of the 41 pairs of one lab's samples that differ by over 0.05 eV. The gap's narrowing by carriers missed our check: for Si in β-Ga₂O₃ and Zn in GaAs, HSE06 gave only about 12% of that inferred from measurements, and the meta-GGAs about 5%. In our tests on F in ZnO and Al in Si, a cutoff of 620 eV with finer grids moved the meta-GGAs' change of gap, Fermi level and mass by at most 1%. For Al in 54 atoms of Si, a finer k-mesh moved HSE06's by 3%, 1% and under 1%. The array's shape matters. For 147 dopants in two shapes of cell, scaled to one concentration, r²SCAN's change of gap differed by a median of 0.012 eV (28% of it), and for one in ten by over 0.04 eV, or more than its own size. Between two shapes of cell, for 120 donors and acceptors in r²SCAN, the dopant's effect on the Fermi level differed by a median of 0.006 eV (2% of its depth), and for one in ten by over 0.04 eV (9%). Its effect on the mass differed by under 4% of the mass for nine in ten. ", "r²SCAN, a meta-GGA": {"k_mesh": "3×3×3, through Γ", "spin": "It was run without spin.", "outcome": "Each dopant gives 1 free electron to the host's conduction band, or 3.1×10²⁰ cm⁻³.", "gap_change_eV": -0.02, "conduction_edge": {"shift_eV": -0.047, "weight_kept_percent": 99, "on_the_dopant_percent": 0.9}, "valence_edge": {"shift_eV": -0.028, "weight_kept_percent": 99, "on_the_dopant_percent": 0.6}, "free_electrons": {"with_the_dopant": {"fermi_level_above_the_conduction_edge_eV": 0.83, "fermi_level_above_the_valence_edge_eV": 1.886, "absorption_edge's_rise_eV": 0.866, "optical_mass_in_electron_masses": 0.261, "unscreened_plasma_energy_eV": 1.27}, "undoped_in_a_uniform_background": {"gap_change_eV": -0.005, "fermi_level_above_the_conduction_edge_eV": 0.819, "absorption_edge's_rise_eV": 0.871, "optical_mass_in_electron_masses": 0.256, "unscreened_plasma_energy_eV": 1.28}, "undoped_with_rigid_bands": {"fermi_level_above_the_conduction_edge_eV": 0.819, "absorption_edge's_rise_eV": 0.876, "optical_mass_in_electron_masses": 0.256, "unscreened_plasma_energy_eV": 1.28, "states_at_the_fermi_level_per_eV_cm3": 2.4e+21}, "rigid_bands'_change_with_spin_orbit_coupling": {"fermi_level's_depth_eV": -0.002, "optical_mass_percent": 0}}, "band_at_the_fermi_surface": {"slope_over_the_undoped_band's": 0.98, "at_each_pair_of_k_points": [0.97, 0.98, 0.99, 0.98], "with_only_the_seven_nearest_put_down_to_the_array": 0.98, "with_the_array's_own_slowing": 0.95, "weight_kept_percent": 98, "on_the_dopant_percent": 2.4, "mostly_in_its_shell": "s", "on_the_replaced_atom_when_undoped_percent": 0.6}, "scattering_potential_for_electrons_eV_ang3": 84.0}, "TASK, a meta-GGA made for band gaps": {"k_mesh": "3×3×3, through Γ", "spin": "It was run without spin.", "outcome": "Each dopant gives 1 free electron to the host's conduction band, or 3.1×10²⁰ cm⁻³.", "gap_change_eV": -0.031, "conduction_edge": {"shift_eV": -0.059, "weight_kept_percent": 97, "on_the_dopant_percent": 1.2}, "valence_edge": {"shift_eV": -0.028, "weight_kept_percent": 99, "on_the_dopant_percent": 0.6}, "free_electrons": {"with_the_dopant": {"fermi_level_above_the_conduction_edge_eV": 0.659, "fermi_level_above_the_valence_edge_eV": 2.442, "absorption_edge's_rise_eV": 0.682, "optical_mass_in_electron_masses": 0.269, "unscreened_plasma_energy_eV": 1.25}, "undoped_in_a_uniform_background": {"gap_change_eV": -0.012, "fermi_level_above_the_conduction_edge_eV": 0.643, "absorption_edge's_rise_eV": 0.685, "optical_mass_in_electron_masses": 0.264, "unscreened_plasma_energy_eV": 1.26}, "undoped_with_rigid_bands": {"fermi_level_above_the_conduction_edge_eV": 0.641, "absorption_edge's_rise_eV": 0.694, "optical_mass_in_electron_masses": 0.265, "unscreened_plasma_energy_eV": 1.26, "states_at_the_fermi_level_per_eV_cm3": 2.7e+21}}, "band_at_the_fermi_surface": {"slope_over_the_undoped_band's": 0.99, "at_each_pair_of_k_points": [0.98, 0.98, 1.0, 0.98], "with_only_the_seven_nearest_put_down_to_the_array": 0.98, "with_the_array's_own_slowing": 0.93, "weight_kept_percent": 97, "on_the_dopant_percent": 2.4, "mostly_in_its_shell": "s", "on_the_replaced_atom_when_undoped_percent": 0.7}, "scattering_potential_for_electrons_eV_ang3": 98.0}, "LAK, a meta-GGA made for gaps and bonding": {"k_mesh": "3×3×3, through Γ", "spin": "It was run without spin.", "outcome": "Each dopant gives 1 free electron to the host's conduction band, or 3.1×10²⁰ cm⁻³.", "gap_change_eV": -0.025, "conduction_edge": {"shift_eV": -0.052, "weight_kept_percent": 98, "on_the_dopant_percent": 1.1}, "valence_edge": {"shift_eV": -0.027, "weight_kept_percent": 99, "on_the_dopant_percent": 0.5}, "free_electrons": {"with_the_dopant": {"fermi_level_above_the_conduction_edge_eV": 0.741, "fermi_level_above_the_valence_edge_eV": 2.315, "absorption_edge's_rise_eV": 0.772, "optical_mass_in_electron_masses": 0.282, "unscreened_plasma_energy_eV": 1.22}, "undoped_in_a_uniform_background": {"gap_change_eV": -0.003, "fermi_level_above_the_conduction_edge_eV": 0.728, "absorption_edge's_rise_eV": 0.781, "optical_mass_in_electron_masses": 0.278, "unscreened_plasma_energy_eV": 1.23}, "undoped_with_rigid_bands": {"fermi_level_above_the_conduction_edge_eV": 0.729, "absorption_edge's_rise_eV": 0.785, "optical_mass_in_electron_masses": 0.278, "unscreened_plasma_energy_eV": 1.23, "states_at_the_fermi_level_per_eV_cm3": 2.4e+21}}, "band_at_the_fermi_surface": {"slope_over_the_undoped_band's": 0.98, "at_each_pair_of_k_points": [1.0, 1.01, 0.98, 0.97], "with_only_the_seven_nearest_put_down_to_the_array": 0.97, "with_the_array's_own_slowing": 0.95, "weight_kept_percent": 98, "on_the_dopant_percent": 3.0, "mostly_in_its_shell": "s", "on_the_replaced_atom_when_undoped_percent": 0.6}, "scattering_potential_for_electrons_eV_ang3": 100.0}, "no_result": {"HSE06": "It wasn't run in this cell."}, "agreement": "The methods agree on the number of free carriers. At the undoped lattice the gap narrows in r²SCAN, TASK and LAK. Against the rigid bands', the optical mass changes by no more than 8% in r²SCAN, TASK and LAK."}, "run_times": ["PBEsol relaxation of a doped cell in VASP, 6 runs (64 atoms): 218 to 439 s each on 8 vCPUs (AMD EPYC).", "r²SCAN relaxation of a doped cell in VASP, 3 runs (64 to 128 atoms): 758 to 4,574 s each on 32 vCPUs (AMD EPYC).", "r²SCAN bands of the doped cell in VASP (128 atoms): 3,991 s on 32 vCPUs (AMD EPYC).", "r²SCAN bands of the undoped cell in VASP (128 atoms): 4,084 s on 32 vCPUs (AMD EPYC).", "r²SCAN bands of the undoped cell with carriers in a uniform background in VASP (128 atoms): 2,898 s on 32 vCPUs (AMD EPYC).", "TASK bands of the doped cell in VASP (128 atoms): 7,239 s on 32 vCPUs (Intel Xeon).", "TASK bands of the undoped cell in VASP (128 atoms): 3,160 s on 32 vCPUs (AMD EPYC).", "TASK bands of the undoped cell with carriers in a uniform background in VASP (128 atoms): 2,295 s on 32 vCPUs (AMD EPYC).", "LAK bands of the doped cell in VASP (128 atoms): 4,617 s on 32 vCPUs (AMD EPYC).", "LAK bands of the undoped cell in VASP (128 atoms): 3,393 s on 32 vCPUs (AMD EPYC).", "LAK bands of the undoped cell with carriers in a uniform background in VASP (128 atoms): 5,627 s on 32 vCPUs (AMD EPYC).", "r²SCAN stress of the doped cell in VASP (128 atoms): 2,456 s on 32 vCPUs (AMD EPYC).", "r²SCAN stress of the undoped cell in VASP (128 atoms): 2,832 s on 32 vCPUs (AMD EPYC)."]}